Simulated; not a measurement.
{"formula": "InGa3O6", "space_group": "Cm", "property": "relaxed structure and formation energy", "method": {"name": "r²SCAN", "program": "dft", "known_error": "On oxides and halides in our tests, it missed measured formation enthalpies by 0.07 eV per atom and volumes by 1% on average. Its competing phases and elements may have used one too. Put on one zero, their energies agreed within 0.13 meV per atom in nine of ten, but about one magnetic run in fifty ended in another state."}, "notes": ["A learned potential took the relaxation's first steps, and DFT finished it. No distortion of lower symmetry was looked for, except any that an order of spins or orbitals brings, so the crystal may be unstable against one.", "The hull is built from a list of measured and predicted phases of these elements, in the same method. Most of those were relaxed by a learned potential and then loosely by DFT, which in a few left the potential's cell as it was.", "A label such as Ga1 counts that element's sites, in the structure's order.", "The formation energy is relative to tetragonal In, α-Ga and O₂ molecules.", "Our list of phases has no other structure of this formula, so none was compared.", "The gap of an oxide of Zn, Cd, In or tetravalent Sn in r²SCAN is often half the real one."], "caution": "Some of these results are doubtful; see the notes after them.", "structure": {"cell": {"a": 11.506, "b": 3.174, "c": 6.763, "beta": 109.02}, "sites": [["In", "2a", 0, 0, 0], ["Ga", "2a", 0.2506, 0, 0.656], ["Ga", "2a", 0.4943, 0, 0.5226], ["Ga", "2a", 0.7876, 0, 0.2452], ["O", "2a", 0.3602, 0, 0.9164], ["O", "2a", 0.3065, 0, 0.4133], ["O", "2a", 0.6669, 0, 0.5822], ["O", "2a", 0.6329, 0, 0.074], ["O", "2a", 0.9572, 0, 0.291], ["O", "2a", 0.9924, 0, 0.6826]], "relaxed_in": "r²SCAN", "before_relaxation": {"source": "a calculated one from the Alexandria database", "space_group": "Cm", "cell": {"a": 12.542, "b": 3.161, "c": 6.138, "beta": 104.53}, "sites": [["In", "2a", 0, 0, 0], ["Ga", "2a", 0.1901, 0, 0.602], ["Ga", "2a", 0.4355, 0, 0.484], ["Ga", "2a", 0.7573, 0, 0.1216], ["O", "2a", 0.2666, 0, 0.9142], ["O", "2a", 0.2684, 0, 0.3692], ["O", "2a", 0.6029, 0, 0.5562], ["O", "2a", 0.6038, 0, 0.0708], ["O", "2a", 0.9185, 0, 0.2523], ["O", "2a", 0.9267, 0, 0.6673]]}}, "values": {"formation_energy_eV_per_atom": -1.933, "energy_above_hull_meV_per_atom": 96, "cohesive_energy_eV_per_atom": 4.73, "band_gap_eV": 2.34, "gap_is_direct": false, "least_direct_gap_eV": 2.51, "density_g_per_cm3": 5.97, "volume_Å3_per_atom": 11.68, "magnetic_order": "none", "dimensions_of_bonding": 3, "is_polar": true, "nearest_neighbours_Å": {"Ga–O": 1.78, "In–O": 2.12}, "neighbours": {"In": "6 O at 2.12 to 2.20 Å [InO₆ octahedron, angles 83 to 98°]", "Ga1 and Ga3": "4 O at 1.78 to 1.95 Å [GaO₄, with angles of 90 to 151°]", "Ga2": "6 O at 1.89 to 2.17 Å [GaO₆ octahedron, uneven bonds, angles 77 to 111°]", "O1 and O4": "1 Ga at 1.78 to 1.80 Å and 2 In at 2.15 to 2.20 Å", "O2": "4 Ga (2 at 1.92, 1 at 1.95 and 1 at 2.04 Å)", "O3": "3 Ga (2 at 1.84 and 1 at 1.89 Å)", "O5": "3 Ga (1 at 1.87 and 2 at 2.17 Å) and 1 In at 2.18 Å", "O6": "2 Ga at 1.92 Å (111° apart) and 1 In at 2.12 Å"}, "shortest_distances_of_other_pairs_Å": {"Ga–Ga": 2.96, "In–In": 3.17, "In–Ga": 3.37}, "lowest_mixture_of_other_formulas": [{"formula": "Ga2O3", "space_group": "C2/m", "share_of_atoms": 0.5, "formation_energy_eV_per_atom": -2.087, "structure_is_from": "the Materials Project"}, {"formula": "InGaO3", "space_group": "P6_3/mmc", "share_of_atoms": 0.5, "formation_energy_eV_per_atom": -1.971, "structure_is_from": "the Materials Project"}], "energy_above_that_mixture_meV_per_atom": 96}, "measured": ["Measured on (In0.25Ga0.75)2O3 (alloy): band gap 4.55 eV (PLD film).", "Measured on In0.5Ga1.5O3 (alloy, monoclinic beta-Ga2O3 type (dominant), C2/m): band gap 4.55 eV (film)."], "notes_on_the_results": {"notes": ["The crystal's relaxation moved far from the starting structure.", "Through its 6 O, In shares edges with 2 In, and corners with 9 Ga. Through its 4 O, Ga1 shares corners with 2 In and 7 Ga (Ga–O–Ga 107 to 120°). Through its 6 O, Ga2 shares edges with 4 Ga, and corners with 4 In and 3 Ga (Ga–O–Ga 107 to 119°). Through its 4 O, Ga3 shares edges with 2 Ga, and corners with 3 In and 4 Ga (Ga–O–Ga 111 to 120°).", "No moments survive from a start with parallel spins.", "The band gap is indirect, from the zone-boundary point k = (0.5, 0.5, −0.5) to Γ. The least direct gap lies at Γ. Here k is in the reciprocal axes of the conventional cell."]}, "run_times": {"relaxation_and_ground_state": ["The learned potential PET-MAD, first guess at the structure, which DFT may not use (10 atoms): 12 s on 4 vCPUs (AMD EPYC).", "r²SCAN single point, 2 runs (10 atoms): 14 s (96 k-points, spin-polarised) and 25 s (392 k-points) on 4 vCPUs (Intel Xeon).", "r²SCAN relaxation, 2 runs (10 atoms, 96 k-points): 7 s (2 steps) and 33 s (15 steps) on 4 vCPUs.", "r²SCAN single point with band energies, 2 runs (10 atoms, 96 k-points): 7 s (bands at 36 k-points) and 18 s (bands at 158 k-points) on 4 vCPUs.", "Together these used 7.7 vCPU-minutes."]}}